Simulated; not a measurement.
{"formula": "GaAl3As4", "space_group": "P-43m", "property": "barrier to an ion's migration", "of": {"ion": "As", "charge": -3, "mechanism": "vacancy", "path": "the easiest"}, "method": {"name": "r²SCAN in a supercell, on paths from nudged elastic bands in the learned potential PET-MAD", "program": "The DFT code, with UPET 0.3.1 and ASE 3.30 for the paths", "known_error": "Ions with a charge of over 2, whose supercells err more, weren't tested against measurements, but plain r²SCAN missed 15 measured barriers of other vacancies by 0.12 eV on average."}, "notes": ["The remaining notes are on the crystal's structure and ground state.", "The gap in r²SCAN is typically 20 to 30% too narrow, by our tests."], "caution": "Some of these results are doubtful; see the notes after them.", "values": {"barrier_eV": null}, "structure": {"cell": {"a": 5.677}, "sites": [["Ga", "1a", 0, 0, 0], ["Al", "3c", 0, 0.5, 0.5], ["As", "4e", 0.2504, 0.2504, 0.2504]], "relaxed_in": "r²SCAN", "starting_structure": "an ordered model of a disordered alloy, made by putting other elements into a structure from the Materials Project or the Crystallography Open Database and relaxing it with the learned potential PET-OMat"}, "ground_state": {"method": "r²SCAN", "program": "dft", "energy_above_hull_meV_per_atom": 3, "magnetic_order": "none"}, "notes_on_the_results": {"notes": ["No barrier is given, since with the charge of As as a simple ion, the vacancy's supercell has no gap left, so either that isn't its charge or the supercell is too small.", "The search ran in the learned potential PET-MAD, in a supercell of 64 atoms that repeats every 11.4 Å, with the crystal's lattice held. The vacancy is made by removing As³⁻, against a uniform background charge. A real vacancy may take a lower charge than that.", "Energies are counted from the vacancy's lowest form, and the potential's values, in the same supercell, are in brackets. Those come from structures that the potential relaxed and DFT didn't. The hop calculated in r²SCAN is one of 4.01 Å along ⟨110⟩, with its saddle at 0.92 eV (2.47).", "The potential's own energies, on structures that it relaxed and DFT didn't, give 2.47 eV in this supercell. Taken as they stand, DFT's give a path in all three directions at 0.92 eV. That figure fails a check, so it may be far off, and doesn't count as a value.", "In the supercell the potential has 2.47 eV for the saddle that limits its own easiest path, and on the same structures, with no atom moved, a second potential, PET-OMat, has 2.28 eV."]}, "run_times": {"this_property": ["The learned potential PET-MAD, relaxations and nudged elastic bands for a vacancy's hops (63 atoms, at least 3 paths, minima and saddles relaxed again with 255 atoms): 3.8 min on 16 vCPUs (Intel Xeon).", "The learned potential PET-MAD, finite-difference Hessian to precondition DFT's steps, 2 runs (63 atoms): 43 to 46 s each on 4 vCPUs (AMD EPYC).", "r²SCAN single point, 13 runs (63 atoms, 1 k-point, charged cell): 16 to 36 s each on 4 vCPUs (AMD EPYC), summing to 5.1 min.", "Together these used 86 vCPU-minutes."]}}